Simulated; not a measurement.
{"formula": "Fr2CuF6", "space_group": "I4/mmm", "property": "magnetocrystalline anisotropy and orbital moments", "method": {"name": "r²SCAN with spin–orbit coupling, by second variation with a local stand-in for r²SCAN's exchange–correlation kernel in the spins' response", "program": "dft", "known_error": "Our tests hardly cover such a crystal, and so don't give its error."}, "notes": ["These values belong to the calculated collinear order, which may well not be the real one, and another order would have others.", "Orbital moments are means over a site's atoms, within atomic spheres, in second variation, and positive where parallel to the atom's spin.", "With so heavy an element, second variation can be a third off a self-consistent result.", "The finest k-mesh has 600 points, with 111 empty bands and a smearing of 0.05 eV.", "An element's sites are numbered as they come in the structure.", "The remaining notes are on the crystal's structure and ground state.", "Nearly all the compounds of Fr from which the hull is built are copies of like elements' compounds, so a missing competing phase is likelier than usual.", "r²SCAN can choose the wrong magnetic order, or give one to a crystal that really has none."], "caution": "Some of these results are doubtful; see the notes after them.", "values": {"anisotropy_constant_MJ_per_m3": -0.17, "anisotropy_energy_meV_per_magnetic_atom": -0.2, "easy_plane_at_right_angles_to": "c", "direction_is_clear_of_the_known_error": null, "spin_magnetisation_T": 0.06, "orbital_moments_μB": {"spins along c": {"Cu": 0.052, "F2": -0.003}, "spins along a": {"Cu": 0.015, "F2": 0.0}}}, "structure": {"cell": {"a": 6.566, "c": 8.827}, "sites": [["Fr", "4d", 0, 0.5, 0.25], ["Cu", "2a", 0, 0, 0], ["F", "4e", 0, 0, 0.1989], ["F", "8h", 0.2004, 0.2004, 0]], "relaxed_in": "r²SCAN", "starting_structure": "a guess, made by putting other elements into another crystal's structure, with its cell estimated from like compounds, by learned potentials and a fit to DFT's volumes"}, "ground_state": {"method": "r²SCAN", "program": "dft", "energy_above_hull_meV_per_atom": 0, "magnetic_order": "ferromagnetic", "kind_of_order_is_decided_in_this_method": false}, "notes_on_the_results": {"notes": ["These values may be far off, even in sign, since it is an insulator whose Cu has 4 of one spin's d orbitals, and 3 of the other's, over 80% full.", "Spin–orbit coupling is added to the collinear state by second variation. In r²SCAN the spin moments within atomic spheres are Cu 0.52, F1 −0.03, F2 0.13 μB. Without spin–orbit coupling, and on a rough k-mesh, the gap is about 0.4 eV.", "The spins come out lying in the plane at right angles to c. Along c they cost 0.203 meV per magnetic atom more, so K = −0.171 MJ/m³. In our tests on insulators semilocal functionals have missed by as much as this K, so which direction is easiest is in some doubt.", "In meV per magnetic atom, the energy along a less that along c is made of −0.197 from spin–orbit coupling in second variation and −0.006 from the dipolar fields of every atom's moment, an anion's too (without a sample's shape). Half the change in each element's spin–orbit energy is Fr +0.017, Cu −0.213, F +0.003. That splits what two elements cause together equally between them, and would add up to the first part if second order were exact.", "The anisotropy field 2|K|/M would be 7.0 T, but no field, magnetic hardness or energy product is given as a value where μ₀M is under 0.2 T.", "The anisotropy is for 0 K, and includes the dipolar energy. We haven't tested the orbital moments against measurements. The anisotropy belongs to the distorted crystal, and can be quite different in space group Fm-3m, with which the relaxation began.", "The remaining notes are on the crystal's structure and ground state.", "The crystal's relaxation began in space group Fm-3m with 9 atoms in the primitive cell, and didn't keep that symmetry.", "The magnetic order is undecided, since the lowest states are too close to rank with confidence.", "Without a U, the gap in r²SCAN of a compound with moments on an open d shell can be several times too narrow."]}, "run_times": {"this_property": ["r²SCAN single point with force-theorem magnetic anisotropy, 2 runs (9 atoms, 75 k-points, spin-polarised): 74 s and 3.3 min (600-point k-mesh for the non-self-consistent bands) on 4 vCPUs (Intel Xeon).", "pymatgen, Ewald sums of magnetic dipoles: 1 s on 4 vCPUs (AMD EPYC).", "Together these used 18 vCPU-minutes."]}}